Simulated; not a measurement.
{"formula": "CsBi4F13", "space_group": "I-4", "property": "electric field gradients and quadrupole couplings", "method": {"name": "r²SCAN", "program": "dft", "known_error": "In our tests on 74 crystals, 83 quadrupole couplings of various elements lay typically 10% from the measured ones, and within 25% four times in five, though small ones can be far off."}, "notes": ["The gradients are for atoms at rest. Vzz is the tensor's principal value of largest size. A coupling is the size of eQVzz/h, for the isotope's tabulated quadrupole moment Q (Stone, IAEA, INDC(NDS)-0833, 2021, and for Bi arXiv:2503.19488). A site's number counts its element's sites in the structure's order. The gradients are calculated with harder PAW data than usual, which can change the gradients at elements other than Bi by about a tenth.", "Spin–orbit coupling is left out, which can move the gradients at and beside Bi. In our tests it moved some heavy elements' by next to nothing, and Bi's in Bi₂Se₃ by over half.", "The remaining notes are on the crystal's structure and ground state.", "Without spin–orbit coupling, the gap in r²SCAN of a compound of Pb, Bi or Po can be far wider than the real one, as it is in PbTe and Bi₂Te₃.", "With spin–orbit coupling a gap in r²SCAN is usually too narrow, so it needn't be nearer the real one than the gap without."], "values": {"sites": {"Cs": {"Vzz_1e21_V_per_m2": -14.3, "asymmetry": 0.0, "isotope": "133Cs", "quadrupole_coupling_size_MHz": 1.19, "highest_NQR_line_MHz": 0.255}, "Bi": {"Vzz_1e21_V_per_m2": -34.8, "asymmetry": 0.32, "Vzz_axis": "at 33° to its shortest bond (to F)", "isotope": "209Bi", "quadrupole_coupling_size_MHz": 355, "highest_NQR_line_MHz": 58.7}, "F1": {"Vzz_1e21_V_per_m2": 3.38, "asymmetry": 0.0}, "F2": {"Vzz_1e21_V_per_m2": 6.47, "asymmetry": 0.6}, "F3": {"Vzz_1e21_V_per_m2": 8.86, "asymmetry": 0.29}, "F4": {"Vzz_1e21_V_per_m2": 8.26, "asymmetry": 0.26}}}, "structure": {"cell": {"a": 9.289, "c": 6.562}, "sites": [["Cs", "2a", 0, 0, 0], ["Bi", "8g", 0.0429, 0.3049, 0.5013], ["F", "2c", 0, 0.5, 0.25], ["F", "8g", 0.0588, 0.3595, 0.8926], ["F", "8g", 0.0942, 0.8536, 0.6472], ["F", "8g", 0.1171, 0.7528, 0.2769]], "relaxed_in": "r²SCAN", "starting_structure": "a guess, made by putting other elements into another crystal's structure, and relaxing or resizing it with learned potentials"}, "ground_state": {"method": "r²SCAN", "program": "dft", "energy_above_hull_meV_per_atom": 12, "magnetic_order": "none"}, "notes_on_the_results": {"notes": ["By Löwdin's projections, Bi's p orbital along the axis of Vzz holds 0.47 electrons, and the two across it 0.40 each on average. These counts move charge from anions to cations, so they compare only between sites with like neighbours, and to about 0.03 electron. In our tests an imbalance of under 0.2 electron followed the gradient poorly."]}, "run_times": {"this_property": ["r²SCAN single point with electric field gradients (18 atoms, 160 k-points, 800 eV cutoff): 2.4 min on 4 vCPUs (Intel Xeon).", "r²SCAN single point (18 atoms, 160 k-points): 58 s on 4 vCPUs (Intel Xeon).", "Together these used 13 vCPU-minutes."]}}